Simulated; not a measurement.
{"formula": "SbO2", "space_group": "C2/c", "property": "relaxed structure and formation energy", "method": {"name": "r²SCAN", "program": "our DFT code", "known_error": "On oxides and halides in our tests, it missed measured formation enthalpies by 0.07 eV per atom and volumes by 1% on average. Its competing phases and elements may have used any of our builds. Put on one zero, their energies agreed within 0.13 meV per atom in nine of ten, but about one magnetic run in fifty ended in another state."}, "notes": ["The values with spin–orbit coupling rest on a further run, with no atom moved. All the others leave it out. In our tests on six compounds, our DFT code and VASP differed by 0.01 eV per atom on average in the coupling's effect on the formation energy.", "The hull is built from a list of measured and predicted phases of these elements, in the same method. Most of those were relaxed by a learned potential and then loosely by DFT, which in a few left the potential's cell as it was.", "A label such as Sb1 counts that element's sites, in the structure's order.", "The formation energy is relative to rhombohedral Sb and O₂ molecules.", "The gap in r²SCAN is typically 20 to 30% too narrow, by our tests."], "caution": "Some of these results are doubtful; see the notes after them.", "structure": {"cell": {"a": 12.127, "b": 4.864, "c": 5.406, "beta": 104.21}, "sites": [["Sb", "4c", 0.25, 0.25, 0], ["Sb", "4e", 0, 0.2124, 0.25], ["O", "8f", 0.0938, 0.0876, 0.9657], ["O", "8f", 0.1924, 0.5517, 0.1761]], "relaxed_in": "r²SCAN", "before_relaxation": {"source": "a calculated one from the Alexandria database", "space_group": "C2/c", "cell": {"a": 12.219, "b": 4.892, "c": 5.595, "beta": 100.88}, "sites": [["Sb", "4c", 0.25, 0.25, 0], ["Sb", "4e", 0, 0.2119, 0.25], ["O", "8f", 0.0946, 0.0832, 0.9607], ["O", "8f", 0.1894, 0.4787, 0.2402]]}}, "values": {"formation_energy_eV_per_atom": -1.499, "energy_above_hull_meV_per_atom": 0, "cohesive_energy_eV_per_atom": 4.24, "band_gap_eV": 2.82, "gap_is_direct": false, "least_direct_gap_eV": 2.89, "density_g_per_cm3": 6.61, "volume_Å3_per_atom": 12.88, "magnetic_order": "none", "formation_energy_with_spin_orbit_eV_per_atom": -1.485, "band_gap_with_spin_orbit_eV": 2.81, "least_direct_gap_with_spin_orbit_eV": 2.88, "dimensions_of_bonding": 3, "is_polar": false, "nearest_neighbours_Å": {"Sb–O": 1.97}, "neighbours": {"Sb1": "6 O (4 at 1.97 and 2 at 2.02 Å) [SbO₆ octahedron, angles 84 to 96°]", "Sb2": "4 O (2 at 2.03 and 2 at 2.21 Å) [SbO₄, all to one side, with angles of 73, 84, 88 and 148°]", "O1": "3 Sb (1 at 2.02, 1 at 2.03 and 1 at 2.21 Å)", "O2": "2 Sb at 1.97 Å (135° apart)"}, "shortest_distances_of_other_pairs_Å": {"Sb–Sb": 3.4}, "lowest_mixture_of_other_formulas": [{"formula": "Sb4O7", "space_group": "P-1", "share_of_atoms": 0.611, "formation_energy_eV_per_atom": -1.412, "structure_is_by_analogy": true}, {"formula": "Sb2O5", "space_group": "C2/c", "share_of_atoms": 0.389, "formation_energy_eV_per_atom": -1.415}], "energy_above_that_mixture_meV_per_atom": -85}, "measured": ["Measured at an unlisted temperature: a = 12.061 Å, b = 4.836 Å, c = 5.383 Å and β = 104.60° (Basso et al., European Journal of Mineralogy 11, 95, 1999; COD 9005378). The relaxed volume is 1.7% larger. In the measured cell, the relaxed fractional coordinates put every atom within 0.02 Å of its measured place.", "Measured on SbO2 (Pna21): band gap 3.26 eV (powder, UV-vis absorption at room temperature).", "Measured on Sb2O4 (phase not stated): cohesive energy 4.1853 eV per atom (0 K).", "Measured on Sb2O4 (phase not stated): density 6.59 g/cm³.", "Measured on Sb2O4 (cervantite, Pna21): density 6.64 g/cm³.", "Measured on Sb2O4 (orthorhombic, Pna21): formation enthalpy -214 kcal/mol, or -1.55 eV/atom (298 K).", "Measured on Sb2O4 (phase not stated): formation enthalpy -907.5 kJ/mol (298 K).", "Measured on Sb2O4 (phase not stated): formation enthalpy -213 kcal/mol (298 K).", "Measured on Sb2O4 (phase not stated): optical gap 2.95 eV (UV spectroscopy).", "Measured: volume 12.66 Å³/atom (diffraction)."], "notes_on_the_results": {"notes": ["DFT reaches this structure both by itself and after a learned potential has taken the relaxation's first steps. No distortion of lower symmetry was looked for, except any that an order of spins or orbitals brings, so the crystal may be unstable against one.", "The crystal's relaxation moved far from the starting structure.", "Through its 6 O, Sb1 shares corners with 8 Sb (Sb–O–Sb 117 to 136°). Through its 4 O, Sb2 shares edges with 2 Sb, and corners with 4 Sb (Sb–O–Sb 117 to 136°).", "Another structure of this formula, a measured one (COD 9012516) in space group Pna2_1, lies 2 meV per atom above the crystal, which counts as a tie, and has nearly the same volume.", "The relaxed crystal is itself among the listed phases, one from the Materials Project, and the Materials Project or the COD lists a sample in its space group.", "No moments survive from a start with parallel spins.", "The band gap is indirect, from a point near k = (0.22, 0.02, 0.11) to a point near k = (0.63, 0, 0.03). At their nearest, the two edges' k-points lie 0.22 Å⁻¹ apart. The least direct gap lies at a point near k = (0.36, 0, 0.08). Here k is in the reciprocal axes of the conventional cell."]}, "run_times": {"relaxation_and_ground_state": ["The learned potential PET-MAD, first guess at the structure, which DFT may not use (12 atoms): 14 s on 4 vCPUs (AMD EPYC).", "Our DFT code, r²SCAN single point, 4 runs (12 atoms): from 7 s (48 k-points) to 16 s (240 k-points) on 4 vCPUs (AMD EPYC), summing to 46 s.", "Our DFT code, r²SCAN relaxation, 2 runs (12 atoms, 8 steps): 14 s (48 k-points) and 15 s (60 k-points) on 4 vCPUs (AMD EPYC).", "Our DFT code, r²SCAN single point with band energies (12 atoms, 60 k-points, bands at 134 k-points): 8 s on 16 vCPUs (AMD EPYC).", "Our DFT code, r²SCAN single point with band energies, 2 runs (12 atoms, 60 k-points): 7 s (bands at 10 k-points) and 10 s (bands at 33 k-points) on 4 vCPUs (AMD EPYC).", "Our DFT code, r²SCAN+SOC single point with band energies (12 atoms, 48 k-points, bands at 13 k-points): 8 s on 16 vCPUs (AMD EPYC).", "Together these used 11 vCPU-minutes."]}}